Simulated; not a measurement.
{"formula": "CeCdBi2", "space_group": "I4/mmm", "property": "relaxed structure and formation energy", "method": {"name": "r²SCAN+rVV10", "program": "our DFT code", "known_error": "On compounds with a large volume per atom in our tests, it missed measured formation enthalpies by 0.06 eV per atom and volumes by 1.7% on average. Its competing phases and elements may have used any of our builds. Put on one zero, their energies agreed within 0.13 meV per atom in nine of ten, but about one magnetic run in fifty ended in another state."}, "notes": ["The values with spin–orbit coupling rest on a further run, with no atom moved and the spins started along c. All the others leave it out. In our tests on six compounds, our DFT code and VASP differed by 0.01 eV per atom on average in the coupling's effect on the formation energy.", "The hull is built from a list of measured and predicted phases of these elements, in the same method. Most of those were relaxed by a learned potential and then loosely by DFT, which in a few left the potential's cell as it was.", "Without spin–orbit coupling, which lowers free atoms of Tl, Pb, Bi and Po, the cohesive energy is too high.", "The states at the Fermi level are averaged over about 0.1 eV.", "A label such as Bi1 counts that element's sites, in the structure's order.", "The formation energy is relative to fcc Ce, hcp Cd and rhombohedral Bi.", "r²SCAN leaves the 4f electron of trivalent Ce at the Fermi level, which can make an insulator a metal. A partly filled 4f shell has several states in r²SCAN, and a calculation can end in one that is up to 0.1 eV per atom above the lowest.", "r²SCAN+rVV10 can give a metal moments that are too large, or that the real one lacks, and can choose the wrong order.", "The moment on Ce is the spin alone, without the orbital moment, which opposes the spin and is usually larger."], "caution": "Some of these results are doubtful; see the notes after them.", "structure": {"cell": {"a": 4.687, "c": 21.009}, "sites": [["Ce", "4e", 0, 0, 0.1132], ["Cd", "4d", 0, 0.5, 0.25], ["Bi", "4c", 0, 0.5, 0], ["Bi", "4e", 0, 0, 0.3469]], "relaxed_in": "r²SCAN+rVV10", "before_relaxation": {"source": "a calculated one, made by putting other elements into a structure from the Materials Project or the Crystallography Open Database and relaxing it with the learned potential PET-OMat", "space_group": "I4/mmm", "cell": {"a": 4.731, "c": 20.734}, "sites": [["Ce", "4e", 0, 0, 0.1177], ["Cd", "4d", 0, 0.5, 0.25], ["Bi", "4c", 0, 0.5, 0], ["Bi", "4e", 0, 0, 0.3555]]}}, "values": {"formation_energy_eV_per_atom": -0.551, "energy_above_hull_meV_per_atom": 45, "cohesive_energy_eV_per_atom": 3.24, "band_gap_eV": 0.0, "states_at_fermi_level_per_eV_per_atom": 0.63, "unenhanced_sommerfeld_coefficient_mJ_per_K2_per_mol_of_atoms": 1.49, "density_g_per_cm3": 9.65, "volume_Å3_per_atom": 28.84, "magnetic_order": "ferromagnetic", "kind_of_order_is_decided_in_this_method": false, "net_moment_μB_per_formula_unit": 1.22, "formation_energy_with_spin_orbit_eV_per_atom": -0.535, "band_gap_with_spin_orbit_eV": 0.0, "states_at_fermi_level_with_spin_orbit_per_eV_per_atom": 0.71, "dimensions_of_bonding": 3, "is_polar": false, "nearest_neighbours_Å": {"Cd–Bi": 3.1, "Bi–Bi": 3.31, "Ce–Bi": 3.34}, "neighbours": {"Ce": "8 Bi (4 at 3.34 and 4 at 3.42 Å) and 4 Cd at 3.71 Å [distorted cuboctahedron]", "Cd": "4 Bi at 3.10 Å, 4 Cd at 3.31 Å and 4 Ce at 3.71 Å", "Bi1": "4 Bi at 3.31 Å and 4 Ce at 3.34 Å", "Bi2": "4 Cd at 3.10 Å and 4 Ce at 3.42 Å"}, "lowest_mixture_of_other_formulas": [{"formula": "Ce3Cd2Bi6", "space_group": "C2/m", "share_of_atoms": 0.917, "formation_energy_eV_per_atom": -0.651, "structure_is_by_analogy": true}, {"formula": "Cd", "share_of_atoms": 0.083}], "energy_above_that_mixture_meV_per_atom": 45}, "notes_on_the_results": {"notes": ["DFT reaches this structure both by itself and after a learned potential has taken the relaxation's first steps. No distortion of lower symmetry was looked for, except any that an order of spins or orbitals brings, so the crystal may be unstable against one.", "Another structure of this formula, one from OQMD in space group P4/mmm, lies 6 meV per atom below the crystal. That structure has a formation energy of −0.558 eV per atom and 28.0 Å³ per atom, and is listed with 4 atoms in its primitive cell. On its own mesh of k-points, that structure's gap is zero in r²SCAN+rVV10 (a full calculation may find another magnetic order, and a gap that differs by about 1 eV).", "The magnetic order is undecided, since the lowest states are too close to rank with confidence.", "A distortion to a lower symmetry strains the crystal by up to 0.4% and shifts atoms by up to 0.02 Å, which is averaged out in the structure that is given."]}, "run_times": {"relaxation_and_ground_state": ["Our DFT code, r²SCAN+rVV10 single point, 5 runs (8 atoms, spin-polarised): from 80 s (75 k-points) to 2.5 min (144 k-points, light settings) on 4 vCPUs (Intel Xeon), summing to 8.3 min.", "Our DFT code, r²SCAN+rVV10 single point, 11 runs (spin-polarised): from 47 s (16 atoms, 72 k-points, light settings) to 16 min (16 atoms, 240 k-points) on 16 vCPUs (Intel Xeon), summing to 41 min.", "Our DFT code, r²SCAN+rVV10 relaxation, 4 runs (spin-polarised): from 64 s (8 atoms, 64 k-points, 5 steps) to 4.7 min (16 atoms, 96 k-points, 5 steps) on 16 vCPUs (Intel Xeon), summing to 10 min.", "Our DFT code, r²SCAN+rVV10 relaxation (16 atoms, 96 k-points, spin-polarised, 5 steps): 16 min on 32 vCPUs (Intel Xeon).", "Our DFT code, r²SCAN+rVV10 single point (8 atoms, 144 k-points, light settings): 12 s on 4 vCPUs (Intel Xeon).", "Our DFT code, r²SCAN+rVV10 single point, 5 runs (spin-polarised): from 20 s (16 atoms, 100 k-points, light settings) to 1.9 min (16 atoms, 240 k-points) on 16 vCPUs (Intel Xeon), summing to 4.5 min.", "Our DFT code, r²SCAN+rVV10 relaxation, 2 runs (16 atoms, 96 k-points, spin-polarised): 59 s (4 steps) and 71 s (3 steps) on 16 vCPUs (Intel Xeon).", "Our DFT code, r²SCAN+rVV10 single point with band energies (8 atoms, 432 k-points, bands at 300 k-points, spin-polarised): 53 s on 16 vCPUs (Intel Xeon).", "Our DFT code, r²SCAN+rVV10 single point with density of states (8 atoms, 72 k-points, 576-point k-mesh for the density of states, spin-polarised): 44 s on 16 vCPUs (Intel Xeon).", "Our DFT code, r²SCAN+rVV10+SOC single point with density of states (8 atoms, 72 k-points, 576-point k-mesh for the density of states): 55 s on 16 vCPUs (Intel Xeon).", "Together these used 25 vCPU-hours."]}}